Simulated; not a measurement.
{"formula": "BaPd3AsP", "space_group": "Cmcm", "property": "orbital make-up of the electronic states", "method": {"name": "r²SCAN, with Löwdin's projections of the states", "program": "our DFT code", "known_error": "In our tests on 61 crystals, our DFT code and VASP agreed within 0.05 eV on a centre and 1 point on a share nine times in ten, but another choice of orbitals often changes a share by 10 to 60% of itself, and typically moves a centre by 0.1 eV, or by 0.3 for an early metal's d and 0.7 for a metal's p."}, "notes": ["Our DFT code projects the states on free atoms' orbitals, made orthogonal by Löwdin's method, and our own script averages over energy, so counts and shares are approximate.", "A shell's centre is the mean energy of the middle 80% of its filled states, over all its element's atoms, and its marks are the means around their 10% and 90% points. Its count includes its share of the bonds, so a formally empty shell has one too.", "Energies are from the Fermi level, and states are counted down to −12 eV, or −17 for Ba 5p, As 4s, As 4p and P 3p. A shell may have gaps between its marks, so its centre is a mean and needn't be a level. Weight in a distant band can pull a mark far out, and the centre too.", "Densities of states are of both spins, and are converged to about 5%, except beside narrow peaks and in dips. Those at the Fermi level are averaged over about 0.1 eV, so beside a steep edge they take in its tail.", "The rest of the states lies in shells that aren't named, such as most elements' outer s, or in no orbital, as between the atoms. Most metals' empty p shells aren't projected on, so their neighbours' counts and shares take in part of that weight.", "The empty d shell of Ba is projected on for the shares, and not for the counts.", "The d shell of Ba is wide enough to take in part of the neighbours' states, so its weight at the Fermi level can be too high.", "These states are calculated without spin–orbit coupling, which would split Ba 5p."], "structure": {"cell": {"a": 6.814, "b": 12.16, "c": 6.334}, "sites": [["Ba", "4c", 0, 0.2461, 0.25], ["Pd", "4c", 0, 0.7684, 0.25], ["Pd", "8e", 0.2978, 0, 0], ["As", "4c", 0, 0.9643, 0.25], ["P", "4c", 0, 0.5839, 0.25]], "relaxed_in": "r²SCAN", "starting_structure": "a calculated one from the Alexandria database"}, "values": {"filled_shells": {"Ba 5p": {"electrons_per_atom": 6.0, "centre_eV": -13.93, "lower_mark_eV": -14.1, "upper_mark_eV": -13.6}, "Pd 4d": {"electrons_per_atom": 9.2, "centre_eV": -3.52, "lower_mark_eV": -5.6, "upper_mark_eV": -2.1}, "As 4s": {"electrons_per_atom": 1.7, "centre_eV": -11.33, "lower_mark_eV": -12.4, "upper_mark_eV": -5.6}, "As 4p": {"electrons_per_atom": 3.9, "centre_eV": -3.42, "lower_mark_eV": -5.9, "upper_mark_eV": -1.0}, "P 3p": {"electrons_per_atom": 3.7, "centre_eV": -4.74, "lower_mark_eV": -6.5, "upper_mark_eV": -1.1}}, "states_at_the_fermi_level_per_eV_per_atom": 0.43, "mean_states_per_eV_per_atom_in_ranges_from_the_fermi_level": {"−1.5 to 0 eV": 0.37, "−0.3 to 0 eV": 0.39, "0 to 0.3 eV": 0.4, "0 to 1.5 eV": 0.4}, "shares_at_the_fermi_level_percent": {"Pd 4d": 31, "P 3p": 23, "Ba 5d": 14, "As 4p": 14, "As 4s": 4, "the rest": 15}, "states_at_the_fermi_level_per_eV_per_atom_of_its_element": {"Ba 5d": 0.36, "Pd 4d": 0.27, "As 4s": 0.098, "As 4p": 0.35, "P 3p": 0.6}}, "ground_state": {"method": "r²SCAN", "program": "our DFT code", "energy_above_hull_meV_per_atom": 83, "magnetic_order": "none"}, "notes_on_the_results": {"notes": ["Within 1.5 eV of the Fermi level the density of states, per eV and atom and averaged over about 0.1 eV, is highest (1.00) at −1.45 eV. Within 1.5 eV of the Fermi level it is lowest (0.13) at −0.75 eV."]}, "run_times": {"this_property": ["Our DFT code, r²SCAN single point with density of states, 2 runs (12 atoms, 6×6×6 k-mesh, 11×11×11 k-mesh for the density of states): 43 to 44 s each on 16 vCPUs (Intel Xeon).", "Of these, the runs added for the analysis of the shells (methods run: r²SCAN) used 12 vCPU-minutes.", "Of these, the runs added for the analysis of the Fermi level (methods run: r²SCAN) used 11 vCPU-minutes.", "A calculation may also rest on runs that weren't added for it."]}}